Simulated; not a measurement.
{"formula": "ZrMoCr", "space_group": "Imma", "property": "magnetic ordering temperature, exchange couplings and magnons", "method": {"name": "r²SCAN linear response, with a classical Monte Carlo", "program": "The DFT code and UppASD 6.0.2"}, "notes": ["The spins are turned slightly, with all the electrons free to relax, and the energy is mapped on E = −Σ J e·e over pairs of unit vectors, so a positive J favours parallel spins.", "The Curie–Weiss temperature is much rougher than an ordering temperature, and can have the wrong sign where couplings compete.", "A coupling's neighbours are the number of such pairs that an atom of its first site has, on average.", "The remaining notes are on the crystal's structure and ground state.", "r²SCAN puts the magnetic metals Cr, Fe and Co too low in energy beside many of their compounds, so one that has been made can seem unstable, most of all where that element is among its competing phases.", "r²SCAN can give a metal moments that are too large, or that the real one lacks, and can choose the wrong order."], "caution": "Some of these results are doubtful; see the notes after them.", "structure": {"cell": {"a": 5.221, "b": 5.179, "c": 7.623}, "sites": [["Zr", "4e", 0, 0.25, 0.6249], ["Mo", "4a", 0, 0, 0], ["Cr", "4c", 0.25, 0.25, 0.25]], "relaxed_in": "r²SCAN", "starting_structure": "a calculated one from the Materials Project"}, "values": {"neel_temperature_K": 645, "mean_field_temperature_K": 1040, "curie_weiss_temperature_K": -821, "model_keeps_the_order": true, "magnon_bandwidth_meV": 451, "fastest_magnon_speed_km_per_s": 170, "slowest_magnon_speed_km_per_s": 130, "mean_spins_with_what_they_induce_μB": {"Cr": 1.27}, "chief_couplings": [{"pair": "Cr–Cr", "distance_Å": 2.61, "neighbours": 2, "spins": "opposed", "J_meV": -103.0}, {"pair": "Cr–Cr", "distance_Å": 5.18, "neighbours": 2, "spins": "parallel", "J_meV": 12.3}, {"pair": "Cr–Cr", "distance_Å": 5.22, "neighbours": 2, "spins": "parallel", "J_meV": -8.2}, {"pair": "Cr–Cr", "distance_Å": 5.3, "neighbours": 4, "spins": "opposed", "J_meV": -20.5}, {"pair": "Cr–Cr", "distance_Å": 5.3, "neighbours": 4, "spins": "opposed", "J_meV": 9.1}, {"pair": "Cr–Cr", "distance_Å": 5.8, "neighbours": 4, "spins": "opposed", "J_meV": 4.6}, {"pair": "Cr–Cr", "distance_Å": 7.35, "neighbours": 4, "spins": "parallel", "J_meV": 3.1}]}, "ground_state": {"method": "r²SCAN", "program": "dft", "energy_above_hull_meV_per_atom": 71, "magnetic_order": "antiferromagnetic"}, "notes_on_the_results": {"notes": ["In this calculation it is a metal.", "All of one atom's couplings add up to: Cr +270 meV. In such a sum each counts as positive where it favours this order. The model fades them out between 12 and 24 Å, and each sum is of the faded ones, though the chief couplings are given whole. In the model, parallel spins lie 241 meV per spin above this order, with the structure held.", "In the model this order is stable against every small turn, so no spiral, canting or other order lies lower.", "The magnons are from linear spin-wave theory without anisotropy. The higher magnons would be broadened by the electrons' spin flips.", "The response is on a k-mesh of 500 points, with a smearing of 0.1 eV.", "A metal's distant couplings converge slowly. In our test on 142 metals of up to 16 atoms, by the force theorem, a k-mesh 1.5 times as fine, with the couplings faded out by 36 Å, changed the mean-field temperature by a median 1%. It changed those stiffnesses and magnon speeds that we would give as values by a median 3%, and one in ten by over 14%, and it reversed the order's stability against small turns in 9 of the metals."]}, "run_times": {"this_property": ["r²SCAN single point (12 atoms, 72 k-points, spin-polarised, light settings): 15 s on 4 vCPUs (AMD EPYC).", "r²SCAN single point with exchange couplings (12 atoms, 500 k-points, spin-polarised): 4.5 min on 16 vCPUs (Intel Xeon).", "UppASD, classical Heisenberg Monte Carlo temperature scan with the model's ground state and spin waves (4 spins and 2,256 couplings per cell, supercells of some thousands of spins): 4.6 min on 4 vCPUs (Intel Xeon).", "Together these used 91 vCPU-minutes."]}}